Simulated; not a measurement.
{"formula": "Fe2VSn", "space_group": "Fm-3m", "property": "relaxed structure and ground state", "method": {"name": "vdW-DF-cx", "program": "VASP 6.6.1", "in_general": "The crystal is relaxed with density functional theory in VASP, a plane-wave PAW code, using vdW-DF-cx, a nonlocal van der Waals functional, with spin. DFT starts from a learned potential's guess (PET-MAD or PET-OMat) where that lies near the starting structure, and from the starting structure too where the guess goes far. A few collinear magnetic orders are tried wherever a moment survives, and the relaxation keeps the starting symmetry unless such an order lowers it. All this is at 0 K, for perfectly ordered crystals, without zero-point energy, spin–orbit coupling or a Hubbard U. VASP gives the energies, forces and stresses, and our own optimiser moves the atoms and the cell, with the stress corrected for the finite cutoff.", "caveats": ["This functional's exchange is a GGA's, which makes a magnetic insulator's gap far too narrow, or closes it. In our test rev-vdW-DF2 gave NiCl₂ 1.0 eV, where HSE06 gave 4.2."]}, "notes": ["This functional's exchange is a GGA's, which makes a magnetic insulator's gap far too narrow, or closes it. In our test rev-vdW-DF2 gave NiCl₂ 1.0 eV, where HSE06 gave 4.2."], "structure": {"cell": {"a": 5.939}, "sites": [["Fe", "8c", 0.25, 0.25, 0.25], ["V", "4a", 0, 0, 0], ["Sn", "4b", 0.5, 0.5, 0.5]], "relaxed_in": "vdW-DF-cx", "starting_structure": "a measured one from the Crystallography Open Database", "before_relaxation": {"space_group": "Fm-3m", "cell": {"a": 5.959}, "sites": [["Fe", "8c", 0.25, 0.25, 0.25], ["V", "4a", 0, 0, 0], ["Sn", "4b", 0.5, 0.5, 0.5]]}}, "values": {"volume_Å3_per_atom": 13.09, "density_g_per_cm3": 8.92, "formation_energy_eV_per_atom": -0.078, "band_gap_eV": 0.0, "magnetic_order": "antiferromagnetic", "net_spin_moment_μB_per_formula_unit": 0.0, "largest_atomic_spin_moment_μB": 1.3}, "measured": ["Measured at an unlisted temperature: a = 5.959 Å (Buschow et al., Journal of Magnetism and Magnetic Materials 38, 1, 1983; COD 1523356). The relaxed volume is 1.0% smaller."], "notes_on_the_results": {"notes": ["Relaxed Fe₂VSn: space group Fm-3m, 4 atoms in the primitive cell, 13.09 Å³ per atom, 8.92 g/cm³", "Neighbours: Fe has 4 V at 2.57 Å, 4 Sn at 2.57 Å and 6 Fe at 2.97 Å. V has 8 Fe at 2.57 Å and 6 Sn at 2.97 Å. Sn has 8 Fe at 2.57 Å and 6 V at 2.97 Å.", "Formation energy: −0.078 eV per atom, from ferromagnetic bcc Fe (space group Im-3m), bcc V (space group Im-3m) and white Sn (space group I4_1/amd; vdW-DF-cx puts this form 56 meV per atom lower than grey Sn).", "Magnetism: antiferromagnetic, with no net moment. Spins are opposed in 1/3 of the Fe–Fe pairs at 2.97 Å and in 2/3 at 4.20 Å. The spins form alternating (100) layers, 3.0 Å apart. The moments within atomic spheres, whose radii are about 0.4 of each atom's shortest bond and so grow with it, are Fe ±1.30 μB.", "This is the lowest state found from 14 collinear starts. On the structure relaxed from parallel spins, rougher runs with fewer k-points give the states these energies in meV per Fe, by the share of pairs that are opposed: this order (1/3 of Fe–Fe at 2.96 Å), −45; parallel (0.6 μB on Fe and 0.2 μB on V), 0; 2/3 of Fe–Fe at 2.96 Å (0.8 μB on Fe), +6.1. With each relaxed and with the full k-points, this state lies 61 meV per Fe below parallel spins. The list leaves out further states, from +16.2 up.", "This order strains the crystal by up to 2.8%, which is averaged out in the structure above.", "Band gap (vdW-DF-cx): none, so it is a metal. The density of states at the Fermi level, averaged over about 0.1 eV, is 0.52 per eV per atom."]}, "run_times": {"this_calculation": ["VASP, vdW-DF-cx single point, 19 runs: from 16 s (4 atoms, 432 k-points, light settings) to 5.4 min (4 atoms, 432 k-points, spin-polarised, light settings) on 16 vCPUs, summing to 30 min.", "The learned potential PET-OMat, finite-difference Hessian to precondition DFT's relaxation, 8 runs: from 7 s (4 atoms) to 8 s (8 atoms) on 4 vCPUs (Intel Xeon), summing to 58 s.", "VASP, vdW-DF-cx relaxation, 8 runs (spin-polarised): from 2.5 min (4 atoms, 7×7×7 k-mesh, 4 steps) to 13 min (8 atoms, 245 k-points, 7 steps) on 16 vCPUs, summing to 51 min.", "VASP, vdW-DF-cx single point with band energies (8 atoms, 490 k-points, bands at 123 k-points, spin-polarised): 5.6 min on 16 vCPUs (AMD EPYC).", "Together these used 23 vCPU-hours."]}}